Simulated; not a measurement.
{"layers_of": "Cl", "formula": "Cl", "series": "Only the coverage changes.", "face": "Mo(110)", "about": "Part of a network of reactions for the thermal atomic layer deposition of Mo on itself. The slab was cut from the crystal at rev-vdW-DF2's lattice (a = 3.149 Å), and is 6.7 Å thick, with its lowest 50% of atoms held. In rev-vdW-DF2's tests of this slab with Cl, CO and an adatom, a finer k-mesh than the energies' moved an energy of adsorption by up to 0.03 eV (1.5%), a wider cell (where the site was the same) by 0.02 eV (0.8%), and more held layers by 0.02 eV (0.9%), where the percentages are of those energies' mean size. ", "method": "Plane-wave PAW DFT in our DFT code. rev-vdW-DF2 made the structures and vibrations, from starts that learned potentials proposed, and r²SCAN+rVV10, optB88-vdW and RPBE are single points on those structures. optB88-vdW is close kin to rev-vdW-DF2, so their agreement shows little. RPBE has no dispersion, so it binds large fragments too weakly, to the slab and to each other. A star marks what is adsorbed. Energies are electronic, with no zero-point energy unless they say so. PET-MAD ran with D3 dispersion. The slab is Mo64, with its lowest 32 atoms held, in a cell of 1.12 nm² by 22.5 Å, with a dipole correction. Its k-mesh is 2×2 shifted for structures and 3×3 for energies, which are extrapolated from a Gaussian smearing of 0.2 eV. Each energy had a search for lower electronic states. rev-vdW-DF2's also tested for a magnet, and the other methods have spin only where it found one. Each layer is the lowest that was found with every copy whole and touching the slab, and with no atom of the slab over about 1.8 Å from its site. It has to repeat with the cell, so an order that doesn't fit is missed. Copies may not come within bonding distance, of about 1.25 single bonds, except by metal, Si or B atoms, or as bare P. Nothing here tests a layer against breaking up, or against a compound of the film.", "known_errors": ["Against 9 binding energies of H, O and small molecules on Ru, Rh and Ir, derived from measurements, the mean absolute error was 0.33 eV (29% of the mean size) in rev-vdW-DF2, 0.49 (43%) in r²SCAN+rVV10, 0.33 (29%) in optB88-vdW and 0.29 (25%) in RPBE. In rev-vdW-DF2, all of them were too strong. RPBE's error is mostly that of NH₃ and two alkanes, which it binds too weakly or not at all. In rev-vdW-DF2, 7 differences between them of over 0.2 eV (0.61 on average) were 25% off, and 100% had the right sign. So rev-vdW-DF2 missed our pass mark (0.2 eV and 25%, with differences under 50% off and 85% right in sign). Trends between faces are barely tested. No measured case had a halogen, a precursor or a large ligand, or was on Mo or a compound.", "Against the 7 densest layers seen in vacuum on Ru and Rh, the mean absolute error was 0.10 of a layer (17% of the mean size) in rev-vdW-DF2, 0.14 (23%) in r²SCAN+rVV10, 0.10 (17%) in optB88-vdW and 0.08 (14%) in RPBE. Ours end where one more molecule binds by under 30 kT, partly at assumed temperatures, and Cl's and Br's were 56% and 31% too dense in rev-vdW-DF2, though slow sticking may limit the measured ones. Against 2 measured falls of binding with coverage on Ru, the mean absolute error was 0.18 eV (41% of the mean size) in rev-vdW-DF2, 0.15 (34%) in r²SCAN+rVV10, 0.18 (40%) in optB88-vdW and 0.07 (16%) in RPBE. So rev-vdW-DF2 met our pass mark (20% in the layers, and 0.2 eV and 50% in the falls). No measured case was of a large ligand, or on Mo or a compound.", "For 42 random fragments and faces, a search twice as long from another seed differed by 0.010 eV a copy on average over 216 counts (4% of their mean change with coverage), and 0.24 at worst, where no atom of the slab had moved by over 0.8 Å. Where one had, it was 0.037 eV a copy on average over 69 counts (11% of their mean change with coverage), and 0.23 at worst.", "In 54 random cases with no spin in the narrower cells, VASP's r²SCAN+rVV10 gave the changes in a copy's mean energy with coverage within 0.011 eV of this program's on average (2.4% of their mean size), and 0.05 eV at worst."], "search": "At each count the learned potential PET-MAD began 64 to 96 relaxations, of ordered and random arrangements and of changes to the lowest. Another learned potential also ranked the lowest, with short anneals. DFT relaxed up to 4 of each count, and a lower one may exist.", "reaction": "½ Cl2(g) → Cl*", "how_to_read": "A further copy's energy is the mean for those added since the row before. Structures have z from the clean slab's highest atom. Only the last listed copy vibrates, with everything else still, and it needn't be a typical one.", "clean_face_in_rev-vdW-DF2": {"sides_Å": [[10.91, 0.0], [-3.64, 10.28]], "repeats_of_its_smallest_cell": 16, "work_function_eV": 4.84, "highest_atoms_Å": "Mo 0.00 0.00 -2.14; Mo -0.91 2.57 -2.14; Mo -1.82 5.14 -2.14; Mo -2.73 7.71 -2.14; Mo 2.73 0.00 -2.14; Mo 1.82 2.57 -2.14; Mo 0.91 5.14 -2.14; Mo 0.00 7.71 -2.14; Mo 5.45 0.00 -2.14; Mo 4.54 2.57 -2.14; Mo 3.64 5.14 -2.14; Mo 2.73 7.71 -2.14; Mo 8.18 0.00 -2.14; Mo 7.27 2.57 -2.14; Mo 6.36 5.14 -2.14; Mo 5.45 7.71 -2.14; Mo 0.91 1.28 0.00; Mo 0.00 3.86 0.00; Mo -0.91 6.43 0.00; Mo -1.82 9.00 0.00; Mo 3.64 1.29 0.00; Mo 2.73 3.86 0.00; Mo 1.82 6.43 0.00; Mo 0.91 9.00 0.00; Mo 6.36 1.29 0.00; Mo 5.45 3.86 0.00; Mo 4.54 6.43 0.00; Mo 3.64 9.00 0.00; Mo 9.09 1.29 0.00; Mo 8.18 3.86 0.00; Mo 7.27 6.43 0.00; Mo 6.36 9.00 0.00"}, "layers": [{"copies": 1, "per_nm²": 0.9, "each_further_copy_eV": {"rev-vdW-DF2": -3.0, "r²SCAN+rVV10": -3.26, "optB88-vdW": -3.01, "RPBE": -2.54, "range": "0.72 eV, 24% of their mean size (0.26 eV without RPBE)", "signs": "agree"}, "in_rev-vdW-DF2": {"copies_by_their_bonds": {"Cl to 3 Mo": 1}, "bonds_to_the_slab_Å": {"Cl–Mo": "2.49 to 2.57"}, "mean_bader_charge_e": -0.6, "work_function_eV": 4.78, "largest_move_of_a_slab_atom_Å": 0.12, "the_last_copy's_wavenumbers_cm-1": "138 150 243", "structure_Å": "Cl 1.23 2.98 1.92"}}, {"copies": 4, "per_nm²": 3.6, "each_further_copy_eV": {"rev-vdW-DF2": -3.06, "r²SCAN+rVV10": -3.33, "optB88-vdW": -3.06, "RPBE": -2.59, "range": "0.74 eV, 25% of their mean size (0.27 eV without RPBE)", "signs": "agree"}, "mean_of_all_copies_eV": {"rev-vdW-DF2": -3.05, "r²SCAN+rVV10": -3.31, "optB88-vdW": -3.05, "RPBE": -2.58}, "in_rev-vdW-DF2": {"copies_by_their_bonds": {"Cl to 3 Mo": 4}, "bonds_to_the_slab_Å": {"Cl–Mo": "2.48 to 2.59"}, "to_the_nearest_other_copy_Å": "4.82", "mean_bader_charge_e": -0.61, "work_function_eV": 4.63, "largest_move_of_a_slab_atom_Å": 0.12, "the_last_copy's_wavenumbers_cm-1": "132 147 245", "structure_Å": "Cl 1.23 3.01 1.94; Cl -0.59 8.15 1.94; Cl 6.95 4.71 1.94; Cl 5.13 9.85 1.94"}}, {"copies": 6, "per_nm²": 5.3, "each_further_copy_eV": {"rev-vdW-DF2": -2.93, "r²SCAN+rVV10": -3.2, "optB88-vdW": -2.93, "RPBE": -2.41, "range": "0.79 eV, 28% of their mean size (0.27 eV without RPBE)", "signs": "agree"}, "mean_of_all_copies_eV": {"rev-vdW-DF2": -3.01, "r²SCAN+rVV10": -3.27, "optB88-vdW": -3.01, "RPBE": -2.52}, "in_rev-vdW-DF2": {"copies_by_their_bonds": {"Cl to 3 Mo": 6}, "bonds_to_the_slab_Å": {"Cl–Mo": "2.47 to 2.66"}, "to_the_nearest_other_copy_Å": "3.39 to 3.96", "mean_bader_charge_e": -0.59, "work_function_eV": 4.61, "largest_move_of_a_slab_atom_Å": 0.17, "the_last_copy's_wavenumbers_cm-1": "127 148 246", "structure_Å": "Cl 3.12 5.65 1.98; Cl 4.94 0.51 1.97; Cl 1.11 2.92 1.95; Cl -0.70 8.06 1.95; Cl 6.97 4.71 1.96; Cl 5.15 9.85 1.96"}}, {"copies": 8, "per_nm²": 7.1, "each_further_copy_eV": {"rev-vdW-DF2": -2.58, "r²SCAN+rVV10": -2.79, "optB88-vdW": -2.61, "RPBE": -2.07, "range": "0.72 eV, 29% of their mean size (0.21 eV without RPBE)", "signs": "agree"}, "mean_of_all_copies_eV": {"rev-vdW-DF2": -2.9, "r²SCAN+rVV10": -3.15, "optB88-vdW": -2.91, "RPBE": -2.41}, "in_rev-vdW-DF2": {"copies_by_their_bonds": {"Cl to 3 Mo": 8}, "bonds_to_the_slab_Å": {"Cl–Mo": "2.48 to 2.60"}, "to_the_nearest_other_copy_Å": "3.62 to 3.63", "mean_bader_charge_e": -0.57, "work_function_eV": 4.63, "largest_move_of_a_slab_atom_Å": 0.15, "the_last_copy's_wavenumbers_cm-1": "131 144 244", "structure_Å": "Cl -0.73 8.23 2.01; Cl -1.08 4.62 2.01; Cl 2.55 9.76 2.01; Cl 6.19 7.19 2.01; Cl 10.18 0.52 2.01; Cl 2.90 5.66 2.01; Cl 6.54 3.09 2.01; Cl 2.55 2.05 2.01"}}, {"copies": 9, "per_nm²": 8.0, "each_further_copy_eV": {"rev-vdW-DF2": -2.14, "r²SCAN+rVV10": -2.51, "optB88-vdW": -2.07, "RPBE": -1.4, "range": "1.11 eV, 55% of their mean size (0.44 eV without RPBE)", "signs": "agree"}, "mean_of_all_copies_eV": {"rev-vdW-DF2": -2.82, "r²SCAN+rVV10": -3.08, "optB88-vdW": -2.82, "RPBE": -2.3}, "in_rev-vdW-DF2": {"copies_by_their_bonds": {"Cl to 3 Mo": 8, "Cl to 4 Mo": 1}, "bonds_to_the_slab_Å": {"Cl–Mo": "2.46 to 2.74"}, "to_the_nearest_other_copy_Å": "3.23 to 3.57", "mean_bader_charge_e": -0.56, "work_function_eV": 4.59, "largest_move_of_a_slab_atom_Å": 0.33, "the_last_copy_is_bonded": "Cl to 3 Mo", "the_last_copy's_wavenumbers_cm-1": "159 169 248", "structure_Å": "Cl 7.71 8.10 1.99; Cl 1.81 2.58 2.01; Cl 0.20 5.76 2.01; Cl 3.20 7.32 1.99; Cl 5.07 9.97 1.99; Cl 9.18 3.04 2.01; Cl 5.84 5.46 1.99; Cl 5.36 2.11 2.01; Cl -0.20 9.67 2.01"}}, {"copies": 10, "per_nm²": 8.9, "each_further_copy_eV": {"rev-vdW-DF2": -1.95, "r²SCAN+rVV10": -2.17, "optB88-vdW": -1.91, "RPBE": -1.24, "range": "0.93 eV, 51% of their mean size (0.26 eV without RPBE)", "signs": "agree"}, "mean_of_all_copies_eV": {"rev-vdW-DF2": -2.73, "r²SCAN+rVV10": -2.99, "optB88-vdW": -2.73, "RPBE": -2.19}, "in_rev-vdW-DF2": {"copies_by_their_bonds": {"Cl to 3 Mo": 10}, "bonds_to_the_slab_Å": {"Cl–Mo": "2.46 to 2.73"}, "to_the_nearest_other_copy_Å": "3.07 to 3.27", "mean_bader_charge_e": -0.55, "work_function_eV": 4.63, "largest_move_of_a_slab_atom_Å": 0.29, "the_last_copy's_wavenumbers_cm-1": "159 183 235", "structure_Å": "Cl 5.92 7.16 1.98; Cl 8.62 5.69 1.98; Cl 4.91 0.30 1.98; Cl 2.37 2.27 1.98; Cl -2.83 9.69 2.05; Cl 6.47 3.16 2.05; Cl 4.72 10.06 1.99; Cl 9.82 2.80 1.99; Cl 3.08 5.49 2.01; Cl 0.56 7.36 2.01"}}, {"copies": 12, "per_nm²": 10.7, "each_further_copy_eV": {"rev-vdW-DF2": -1.7, "r²SCAN+rVV10": -1.96, "optB88-vdW": -1.65, "RPBE": -0.88, "range": "1.08 eV, 70% of their mean size (0.31 eV without RPBE)", "signs": "agree"}, "mean_of_all_copies_eV": {"rev-vdW-DF2": -2.56, "r²SCAN+rVV10": -2.82, "optB88-vdW": -2.55, "RPBE": -1.97}, "in_rev-vdW-DF2": {"copies_by_their_bonds": {"Cl to 3 Mo": 10, "Cl to 4 Mo": 2}, "bonds_to_the_slab_Å": {"Cl–Mo": "2.49 to 2.70"}, "to_the_nearest_other_copy_Å": "3.07 to 3.17", "mean_bader_charge_e": -0.54, "work_function_eV": 4.54, "largest_move_of_a_slab_atom_Å": 0.32, "the_last_copy_is_bonded": "Cl to 3 Mo", "the_last_copy's_wavenumbers_cm-1": "192 212 226", "structure_Å": "Cl 0.65 5.33 1.99; Cl 6.64 3.07 2.08; Cl -0.63 8.21 2.08; Cl 7.92 0.18 1.99; Cl 8.41 5.57 2.08; Cl 2.27 2.25 1.98; Cl 5.91 7.39 1.98; Cl 4.78 0.43 2.08; Cl 0.45 -0.32 1.98; Cl 2.67 7.76 1.73; Cl 9.94 2.61 1.73; Cl 4.09 4.82 1.98"}}, {"copies": 13, "per_nm²": 11.6, "each_further_copy_eV": {"rev-vdW-DF2": 0.6, "r²SCAN+rVV10": 0.72, "optB88-vdW": 0.72, "RPBE": 1.44, "range": "0.84 eV, 97% of their mean size (0.12 eV without RPBE)", "signs": "agree"}, "mean_of_all_copies_eV": {"rev-vdW-DF2": -2.32, "r²SCAN+rVV10": -2.55, "optB88-vdW": -2.3, "RPBE": -1.71}, "in_rev-vdW-DF2": {"copies_by_their_bonds": {"Cl to 3 Mo": 12, "Cl to 1 Mo": 1}, "bonds_to_the_slab_Å": {"Cl–Mo": "2.42 to 2.62"}, "to_the_nearest_other_copy_Å": "2.78 to 2.94", "mean_bader_charge_e": -0.51, "work_function_eV": 4.81, "largest_move_of_a_slab_atom_Å": 0.17, "the_last_copy_is_bonded": "Cl to 3 Mo", "the_last_copy's_wavenumbers_cm-1": "198 207 266", "structure_Å": "Cl 5.04 10.07 2.00; Cl -2.94 9.99 1.98; Cl 4.14 4.58 1.98; Cl 6.57 2.86 1.98; Cl -0.51 8.28 1.98; Cl 2.18 10.03 1.80; Cl 9.50 2.78 2.00; Cl 0.54 5.54 2.00; Cl 3.63 1.29 2.59; Cl 1.45 2.83 1.80; Cl 8.45 5.60 1.98; Cl 6.09 7.26 1.98; Cl 3.09 7.32 2.00"}}, {"copies": 14, "per_nm²": 12.5, "each_further_copy_eV": {"rev-vdW-DF2": 0.3, "r²SCAN+rVV10": 0.41, "optB88-vdW": 0.08, "RPBE": 0.69, "range": "0.61 eV, 165% of their mean size (0.33 eV without RPBE)", "signs": "agree"}, "mean_of_all_copies_eV": {"rev-vdW-DF2": -2.13, "r²SCAN+rVV10": -2.33, "optB88-vdW": -2.13, "RPBE": -1.54}, "in_rev-vdW-DF2": {"copies_by_their_bonds": {"Cl to 3 Mo": 8, "Cl to 2 Mo": 4, "Cl to 1 Mo": 2}, "bonds_to_the_slab_Å": {"Cl–Mo": "2.38 to 2.76"}, "to_the_nearest_other_copy_Å": "2.89 to 2.98", "mean_bader_charge_e": -0.49, "work_function_eV": 5.52, "largest_move_of_a_slab_atom_Å": 0.77, "the_last_copy_is_bonded": "Cl to 3 Mo", "the_last_copy's_wavenumbers_cm-1": "233 266 299", "structure_Å": "Cl -0.18 4.86 2.25; Cl -1.99 10.00 2.25; Cl 4.72 0.40 1.85; Cl 2.90 5.54 1.85; Cl 4.88 3.21 2.97; Cl 3.07 8.35 2.97; Cl -0.54 1.90 1.96; Cl -2.36 7.04 1.96; Cl 7.81 3.76 2.31; Cl 5.99 8.91 2.31; Cl 2.34 2.47 1.76; Cl 0.53 7.62 1.76; Cl 7.63 0.80 1.99; Cl 5.81 5.95 1.99"}}, {"copies": 16, "per_nm²": 14.3, "each_further_copy_eV": {"rev-vdW-DF2": 1.22, "r²SCAN+rVV10": 1.23, "optB88-vdW": 1.43, "RPBE": 2.22, "range": "1.00 eV, 66% of their mean size (0.21 eV without RPBE)", "signs": "agree"}, "mean_of_all_copies_eV": {"rev-vdW-DF2": -1.71, "r²SCAN+rVV10": -1.89, "optB88-vdW": -1.68, "RPBE": -1.07}, "in_rev-vdW-DF2": {"copies_by_their_bonds": {"Cl to 3 Mo": 12, "Cl to 1 Mo": 4}, "bonds_to_the_slab_Å": {"Cl–Mo": "2.38 to 2.73"}, "to_the_nearest_other_copy_Å": "2.71 to 2.85", "mean_bader_charge_e": -0.46, "work_function_eV": 5.72, "largest_move_of_a_slab_atom_Å": 0.46, "the_last_copy_is_bonded": "Cl to 1 Mo", "the_last_copy's_wavenumbers_cm-1": "122 167 225", "structure_Å": "Cl 1.29 2.94 1.82; Cl 5.77 5.51 1.89; Cl 4.82 0.45 2.82; Cl 6.64 10.73 2.82; Cl 2.18 8.15 1.89; Cl 4.00 3.01 1.89; Cl 7.63 8.15 1.89; Cl 9.45 3.01 1.89; Cl 7.59 0.37 1.89; Cl 3.00 5.59 2.82; Cl -0.53 8.09 1.82; Cl 4.93 8.09 1.82; Cl 2.13 0.37 1.89; Cl 0.31 5.51 1.89; Cl 6.74 2.94 1.82; Cl 8.46 5.59 2.83"}}], "denser_layers": "The search stopped once further copies bound over 3.5 eV more weakly than a lone one on PET-MAD. Beyond 14 in the cell further copies bind over 3.5 eV more weakly than a lone one in rev-vdW-DF2, so those rows are forced packings. A real layer may saturate well before that.", "lower_structures": ["In rev-vdW-DF2, with 16 in the cell, a start in which a copy rose out of contact with the slab ended 1.57 eV a cell lower, so that layer is at best metastable."], "whether_the_methods_agree_on_further_copies": {"margin_eV": 0.05, "on_each_member's_sign": {"agree": 10, "disagree": 0}, "on_each_pair's_order": {"agree": 45, "disagree": 0}}, "run_times": ["a search for a fragment's layers with the learned potential PET-MAD (80 atoms): 1,005 s on 16 vCPUs (AMD EPYC).", "anneals by molecular dynamics, and relaxations with a learned potential, and not DFT, 10 runs (65 to 80 atoms): 75 to 145 s each on one shared H100.", "relaxations with a learned potential, and not DFT, 10 runs (65 to 80 atoms): 1 to 3 s each on one shared H100.", "rev-vdW-DF2 relaxation of a slab in our DFT code, 37 runs (64 to 80 atoms): 29 to 172 s each on 16 vCPUs (AMD EPYC).", "rev-vdW-DF2 single point on a slab in our DFT code, with a search for lower electronic states, 12 runs (64 to 80 atoms): 19 to 281 s each on 16 vCPUs (AMD EPYC).", "r²SCAN+rVV10 single point on a slab in our DFT code, with a search for lower electronic states, 11 runs (64 to 80 atoms): 107 to 156 s each on 16 vCPUs (AMD EPYC).", "optB88-vdW single point on a slab in our DFT code, with a search for lower electronic states, 11 runs (64 to 80 atoms): 34 to 54 s each on 16 vCPUs (AMD EPYC).", "RPBE single point on a slab in our DFT code, with a search for lower electronic states, 11 runs (64 to 80 atoms): 27 to 46 s each on 16 vCPUs (AMD EPYC).", "rev-vdW-DF2 force constants of an adsorbate by finite differences in our DFT code, 10 runs (65 to 80 atoms): 61 to 86 s each on 16 vCPUs (AMD EPYC)."]}